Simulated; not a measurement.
{"formula": "Cu2ZnSiS4", "space_group": "Pmn2_1", "property": "the gap in a hybrid whose exact exchange follows the crystal's screening at every distance", "method": {"name": "a range-separated dielectric-dependent hybrid, starting from the crystal as relaxed in r²SCAN", "program": "dft", "run_in": "DD-RSH-CAM with spin–orbit coupling", "in_general": "DD-RSH-CAM (Chen et al., 2018, Phys. Rev. Materials 2, 073803) has full exact exchange at short range, and at long range a share 1/ε∞, by r²SCAN. Elements beyond Ni bring spin–orbit coupling, except beside some lanthanides. Zero-point motion is omitted. On 37 semiconductors without O or Cu, at measured cells, its mean error was 0.16 eV, and plain HSE06's 0.22. Many oxides' gaps are 0.5 to 1 eV too wide. The DFT code gives the permittivity, the screening and the levels. Our own scripts fit the range, and find the band edges, taking levels between the k-mesh's points from a like hybrid of shorter range.", "caveats": ["In our tests DD-RSH-CAM gives Cu₂O its measured gap, but makes those of CuCl, CuBr and CuI 0.5 to 0.8 eV too wide."]}, "notes": ["The DFT code calculated the crystal as relaxed in r²SCAN, with no atom moved, and made its orbitals self-consistent in the dielectric-dependent hybrid DD-RSH-CAM. Here its share of exact exchange falls from 100% at short range to 14.9% at long range, and the rest is PBE's. The share is half way down when two electrons are 0.36 Å apart.", "In our tests DD-RSH-CAM gives Cu₂O its measured gap, but makes those of CuCl, CuBr and CuI 0.5 to 0.8 eV too wide."], "structure": {"cell": {"a": 7.311, "b": 6.41, "c": 6.116}, "sites": [["Cu", "4b", 0.248, 0.1717, 0], ["Zn", "2a", 0, 0.3483, 0.4908], ["Si", "2a", 0, 0.6702, 0.9897], ["S", "2a", 0, 0.3553, 0.8738], ["S", "2a", 0, 0.6804, 0.3405], ["S", "4b", 0.2371, 0.8341, 0.8712]], "relaxed_in": "r²SCAN", "starting_structure": "a measured one from the Crystallography Open Database"}, "values": {"band_gap_by_DD-RSH-CAM_in_eV": 3.29, "excess_of_the_least_direct_gap_over_the_band_gap_by_DD-RSH-CAM_in_eV": 0, "electronic_permittivity_by_r²SCAN": 6.69, "inverse_range_of_the_screening_in_Å⁻¹": 1.31}, "notes_on_the_results": {"notes": ["The share at long range is the inverse of the electronic permittivity, which by perturbation theory in r²SCAN is 6.69, the mean of the principal values 6.44, 6.71 and 6.93.", "The inverse range, μ = 1.31 Å⁻¹, is fitted to the screening, as calculated at 1198 wavevectors in the random-phase approximation on r²SCAN's bands.", "Band gap in DD-RSH-CAM, with spin–orbit coupling: 3.29 eV, direct, at Γ. Without the coupling the band gap is 3.30 eV. The change that the coupling makes was found on a coarser k-mesh."]}, "run_times": {"this_calculation": ["r²SCAN DFPT permittivity and Born charges with their ground state (16 atoms, 54 k-points, further k-points of its own for the field's response): 36 s on 16 vCPUs (AMD EPYC).", "RPA@r²SCAN dielectric matrix at one q-point with its ground state (16 atoms, 2 k-points, 1,196 empty bands, 150 eV screening cutoff): 24 s on 16 vCPUs (AMD EPYC).", "DD-RSH-CAM single point, 2 runs (16 atoms): 41 s (3×3×3 k-mesh) and 79 s (36 k-points) on 16 vCPUs (AMD EPYC).", "DD-RSH-CAM's screened stand-in single point with band energies, 2 runs (16 atoms): 67 s (3×3×3 k-mesh, bands at 3 k-points) and 2.3 min (36 k-points, bands at 2 k-points) on 16 vCPUs.", "r²SCAN+SOC single point with band energies (16 atoms, 24 k-points, with a search for the band edges over many further k-points): 3 s on one H100 GPU.", "DD-RSH-CAM+SOC single point (16 atoms, 3×3×3 k-mesh): 6.6 min on 16 vCPUs (AMD EPYC).", "Together these used 3.5 vCPU-hours and 3 s of an H100."]}}